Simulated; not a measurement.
{"series": "Guests put into the same voids of amorphous Cu₅₀Ta₅₀, in which only the guest changes", "guest": "Rh", "host": "amorphous Cu₅₀Ta₅₀", "what": "One extra Rh atom, put in turn into each cell's roomiest void and the roomiest that lies 4.5 Å or more from that, and the lowest way that was found out of the place in which it comes to rest. That can be the site of a host atom, which it has pushed away. These are single hops, often uphill or with neighbours moving too, and not a path across the film.", "method": "Plane-wave PAW DFT in our DFT code, in neutral cells at the host's own lattice, with a Gaussian smearing of 0.1 eV and no vibrational terms. r²SCAN relaxed the atoms to about 0.025 eV/Å, and ran climbing-image elastic bands to 0.06, at the one k-point (¼, ¼, ¼) and without the program's default test that a top has only one unstable direction. Its energies are single points with a search for lower electronic states, on a shifted 2×2×2 mesh, with a smooth cutoff centred on 510 eV, and are extrapolated to no smearing. PBEsol and RPBE have the same structures, scaled to the host's volume in that functional, with no relaxation or search of their own, so a very low barrier can come out negative. They start from r²SCAN's state, or for a foreign guest from V to Ni afresh, with a moment on it.", "search": "The learned potential PET-MAD-S 1.6 let the guest fall, up to six times, to any lower state that it found within 2 Å or behind a barrier under 0.3 eV. It then pulled it in up to 16 directions until it rested in a well 2 Å or more away, and relaxed up to six of those paths. r²SCAN ran up to four of the lowest. From r²SCAN's start, another learned potential then made bands to up to 32 points around the guest, and r²SCAN ran up to three of the lowest. Where r²SCAN met a lower start, both searches proposed again from there, for up to six rounds in all. r²SCAN's lowest band from the last start that moves the guest 1.8 Å or more is given, with any that ends in a well preferred.", "definitions": "The solution energy is the cell's with the guest, less the host's and that of an atom of the guest's element. Where the host relaxed to a lower state once the guest was taken out, that state is the reference (host_settled_by_eV). The barrier is the path's top over its start, and the top over the element is the sum of those two. Any settling of the glass along the path counts in its top and end. An element's reference is its crystal, relaxed in each functional: face-centred cubic Rh. A rate is (kT/h) exp(−barrier/kT), with that prefactor assumed, for a guest that is already at the start. It ignores the hop back, and so is no rate of diffusion. Neighbours lie within 0.45 Å of the sum of the two covalent radii. Charges and volumes are Bader's, and are null where the program warned of unstable basins at or beside the guest, and for Be, whose charges proved erratic. Moments are Hirshfeld's, and in a host that is otherwise no magnet a small one on the cell alone may be an artefact. atoms_near lists those within 3.6 Å of the guest, by their x, y and z from it in Å. band is at the one k-point, and gives each image's distance of the guest from its start in Å, and its energy in eV. Of the other bands, an unfinished one was usually stopped as too high, so its top is no saddle, and one to no well ends under 0.05 eV below its top. band's_warnings are the program's own codes. estimated_change_at_a_relaxed_volume_eV comes from the pressures and the bulk modulus, and isn't included in any value.", "lab_check": "This missed its check. In 16 scored cases in glasses of metals alone, the main method's mean barrier was on average 48% from the measured activation energy of diffusion (Hahn et al., 1987; Dörner and Mehrer, 1991; Sharma et al., 1994; Faupel et al., 2003; Rigoni et al., 2024), and too low in all, where our mark was 20%. So these single hops' barriers and rates shouldn't be taken for those of long-range diffusion. Changes between guests in one glass were off by a mean of 0.18 eV, or 65% of their measured size, and 8 of the 8 over 0.3 eV had the right sign. Ag's mean barrier in CuZr was 32% over a doubtful measurement that we had set aside beforehand. No solution energy was checked.", "known_errors": "Sites differ, so in nitrides and carbides a case's mean solution energy has a standard error of about 0.24 eV (34% of its typical size), and its mean barrier one of 0.23 eV (18%). In other hosts those are 0.16 eV (26%) and 0.18 eV (16%). A missed path leaves a barrier too high, and a missed site leaves a solution energy too high and usually its barrier too low. A settling of the glass that no run exposed counts as binding, and leaves a solution energy too low. The later rounds of the search lowered the first round's top by over 0.1 eV in 161 of 791 voids. In 5% of hops the motion across the top is chiefly the host's, so the barrier of the guest's own step may differ. In 15 cases, a search twice as hard from another seed moved 90 solution energies by a mean of 0.24 eV (31% of their mean size): 22 down and 14 up by over 0.1 eV, and at worst by 2.0. It moved 88 barriers by a mean of 0.29 eV (22% of their mean size): 22 down and 24 up by over 0.1 eV, and at worst by 2.5. It moved those 15 cases' mean barriers by a mean of 0.16 eV (12% of their mean size). Going from the one k-point to the mesh moved 1309 barriers of voids and vacancies by a mean of 0.05 eV (5% of their mean size), and a 3×3×3 mesh then moved 16 voids' barriers by a mean of 0.02 eV (1% of their mean size). VASP's r²SCAN, on the same structures, differed from 23 barriers by a mean of 0.005 eV (0.5% of their mean size). The test of a top's order left 13 voids' barriers unchanged, 12 of them in metallic glasses. Three more, in trial cells of nitrides, gave no comparison, as the repeat found a lower start. No larger cell was tried.", "the_host": {"cells": "3 periodic cells with no surface, chosen from four or five for a low energy and no strong Bragg peak, though so small a cell can be partly ordered or demixed. Learned potentials quenched them from the melt (NEP89, under 1 GPa, at about 2 K/ps; PET-MAD-S 1.6 at about 50 K/ps). The learned PET-MAD-S 1.6 annealed each briefly and kept whichever of 550 or more local disturbances, swaps of unlike atoms among them, lowered it, and r²SCAN relaxed it to about zero stress. Such a glass can still settle further, and a deposited film can be more porous, less pure or crystalline.", "atoms_in_a_cell": {"Cu": 50, "Ta": 50}, "in_r²SCAN_without_spin": {"density_g_cm3": 13.54, "one_cell's_rough_bulk_modulus_GPa": 190}}, "over_the_voids": {"solution_energy_eV": {"count": 6, "mean": {"r²SCAN": -0.45, "PBEsol": -0.37, "RPBE": -0.38}, "r²SCAN's_range": [-1.23, 0.02], "r²SCAN's_standard_error": 0.18, "methods'_agreement_beyond_0.05_eV": {"on_each_member's_sign": {"agree": 4, "disagree": 0, "too_close_to_tell": 2}, "on_each_pair's_order": {"agree": 14, "disagree": 1}}}, "barrier_eV": {"count": 6, "mean": {"r²SCAN": 1.24, "PBEsol": 1.24, "RPBE": 1.05}, "r²SCAN's_range": [0.55, 2.56], "r²SCAN's_standard_error": 0.29, "methods'_agreement_beyond_0.05_eV": {"on_each_member's_sign": {"agree": 6, "disagree": 0}, "on_each_pair's_order": {"agree": 12, "disagree": 2, "too_close_to_tell": 1}}}, "top_over_the_element_eV": {"count": 6, "mean": {"r²SCAN": 0.79, "PBEsol": 0.87, "RPBE": 0.67}, "r²SCAN's_range": [0.02, 2.08], "r²SCAN's_standard_error": 0.3, "methods'_agreement_beyond_0.05_eV": {"on_each_member's_sign": {"agree": 5, "disagree": 1}, "on_each_pair's_order": {"agree": 14, "disagree": 1}}}}, "voids": [{"cell": 1, "took_the_site_of_a_host_atom": "Cu", "solution_energy_eV": {"r²SCAN": -0.13, "PBEsol": -0.01, "RPBE": -0.03}, "barrier_eV": {"r²SCAN": 1.1, "PBEsol": 1.1, "RPBE": 0.69}, "top_over_the_element_eV": {"r²SCAN": 0.98, "PBEsol": 1.1}, "end_over_start_eV": {"r²SCAN": 0.86, "PBEsol": 0.88, "RPBE": 0.32}, "log10_of_the_hop's_rate_per_s": {"100 °C": {"r²SCAN": -2.0, "PBEsol": -2.0, "RPBE": 3.6, "spread": 5.6}, "400 °C": {"r²SCAN": 4.9, "PBEsol": 4.9, "RPBE": 8.0, "spread": 3.1}}, "in_r²SCAN": {"start's_distance_from_the_void_Å": 2.3, "at_the_start": {"neighbours": {"Cu": {"count": 8, "shortest_Å": 2.53, "mean_Å": 2.74}, "Ta": {"count": 5, "shortest_Å": 2.51, "mean_Å": 2.81}}, "charge_e": -0.89, "volume_Å³": 17.3, "moment_μB": 0.0, "atoms_near": "Ta -0.29 -0.27 -2.48; Cu -1.67 -0.42 1.85; Cu 2.20 0.32 -1.41; Ta -0.74 2.21 1.29; Cu 0.75 2.24 -1.24; Cu 1.16 -2.09 -1.19; Cu 0.83 0.29 2.54; Ta 0.42 -2.23 1.49; Cu 2.48 -1.00 0.53; Cu -1.65 1.97 -1.37; Ta 2.38 1.57 1.03; Cu -2.87 1.02 0.27; Ta -1.44 -2.68 -0.83; Cu -2.85 -0.61 -1.55"}, "host_atoms_displaced_over_1_Å_at_the_start": {"Cu": 3, "Ta": 1}, "rise_in_the_cell's_pressure_on_insertion_GPa": 1.86, "estimated_change_at_a_relaxed_volume_eV": {"solution_energy": -0.09, "barrier": -0.08}, "at_the_top": {"neighbours": {"Cu": {"count": 6, "shortest_Å": 2.45, "mean_Å": 2.71}, "Ta": {"count": 6, "shortest_Å": 2.55, "mean_Å": 2.86}}, "charge_e": -0.95, "volume_Å³": 18.0, "moment_μB": 0.0, "atoms_near": "Cu 2.34 0.33 -0.66; Cu -1.61 -0.33 1.85; Ta -1.87 -0.70 -1.59; Ta 1.67 0.04 2.08; Cu -1.65 1.83 -1.01; Cu 1.25 2.32 0.58; Ta 1.51 -2.38 -0.22; Cu 0.20 -1.95 2.22; Ta 1.00 -0.98 -2.63; Cu -0.60 1.96 2.17; Ta 0.87 2.13 -2.00; Ta -1.32 -2.78 0.22; Cu -0.88 0.82 -3.26; Cu -3.32 -1.13 0.47"}, "moving_most_across_the_top": "Ta, 5.2 Å from the guest", "at_the_end": {"neighbours": {"Cu": {"count": 6, "shortest_Å": 2.58, "mean_Å": 2.83}, "Ta": {"count": 7, "shortest_Å": 2.62, "mean_Å": 2.93}}, "charge_e": -1.02, "volume_Å³": 18.6, "moment_μB": 0.0}, "jump_Å": 3.36, "neighbours_left_behind": 9, "other_atoms_that_moved_over_1_Å": ["Ta 2.7", "Cu 2.6", "Ta 2.2", "Cu 1.9", "Cu 1.4"], "band": [[0.0, 0.0], [0.3, 0.27], [0.7, 0.56], [1.2, 0.45], [1.5, 0.31], [1.9, 0.69], [2.2, 0.94], [2.4, 1.01], [2.6, 1.17], [2.8, 0.98], [3.4, 0.87]], "other_bands'_tops_eV": ["1.38 (unfinished)", "1.46 (unfinished)", "1.60 (unfinished)", "2.21 (unfinished)", "2.61 (unfinished)"], "moved_with_spin": false, "rise_in_the_cell's_pressure_from_start_to_top_GPa": 0.7}}, {"cell": 1, "solution_energy_eV": {"r²SCAN": -0.37, "PBEsol": -0.3, "RPBE": -0.38}, "barrier_eV": {"r²SCAN": 0.93, "PBEsol": 0.86, "RPBE": 0.7}, "top_over_the_element_eV": {"r²SCAN": 0.56, "PBEsol": 0.55, "RPBE": 0.32}, "end_over_start_eV": {"r²SCAN": 0.46, "PBEsol": 0.41, "RPBE": 0.36}, "log10_of_the_hop's_rate_per_s": {"100 °C": {"r²SCAN": 0.3, "PBEsol": 1.3, "RPBE": 3.4, "spread": 3.1}, "400 °C": {"r²SCAN": 6.2, "PBEsol": 6.7, "RPBE": 7.9, "spread": 1.7}}, "in_r²SCAN": {"start's_distance_from_the_void_Å": 0.6, "at_the_start": {"neighbours": {"Cu": {"count": 5, "shortest_Å": 2.47, "mean_Å": 2.65}, "Ta": {"count": 6, "shortest_Å": 2.41, "mean_Å": 2.72}}, "charge_e": -1.17, "volume_Å³": 17.4, "moment_μB": 0.0, "atoms_near": "Ta 1.78 -1.56 -0.47; Cu -1.66 1.22 -1.36; Cu 0.96 -0.97 2.07; Ta -0.98 1.54 1.71; Cu 0.45 2.39 -0.68; Ta -2.54 -0.72 0.36; Ta -0.73 -1.35 -2.29; Cu 0.66 0.93 -2.60; Cu 2.50 1.06 -1.08; Ta -0.51 -2.92 0.26; Ta 1.96 1.46 1.78"}, "host_atoms_displaced_over_1_Å_at_the_start": {}, "rise_in_the_cell's_pressure_on_insertion_GPa": 1.88, "estimated_change_at_a_relaxed_volume_eV": {"solution_energy": -0.09, "barrier": -0.04}, "at_the_top": {"neighbours": {"Cu": {"count": 2, "shortest_Å": 2.46, "mean_Å": 2.56}, "Ta": {"count": 8, "shortest_Å": 2.37, "mean_Å": 2.83}}, "charge_e": -1.3, "volume_Å³": 18.6, "moment_μB": 0.0, "atoms_near": "Ta -2.30 0.47 0.30; Cu 1.70 0.13 1.77; Ta 0.56 -2.39 -0.37; Ta 2.35 0.12 -0.90; Cu -0.85 2.02 -1.50; Ta -0.23 2.41 1.44; Ta 0.29 -0.43 -2.83; Ta -0.85 -0.18 2.81; Ta -2.02 -1.76 -1.58; Cu 1.27 2.92 -0.76; Ta -2.34 -2.46 1.09"}, "moving_most_across_the_top": "the guest", "at_the_end": {"neighbours": {"Cu": {"count": 2, "shortest_Å": 2.42, "mean_Å": 2.55}, "Ta": {"count": 9, "shortest_Å": 2.42, "mean_Å": 2.87}}, "charge_e": -1.33, "volume_Å³": 18.6, "moment_μB": 0.0}, "jump_Å": 2.1, "neighbours_left_behind": 5, "other_atoms_that_moved_over_1_Å": ["Ta 1.2"], "band": [[0.0, 0.0], [0.2, 0.1], [0.6, 0.42], [0.9, 0.36], [1.0, 0.6], [1.3, 0.96], [1.8, 0.63], [2.1, 0.48]], "other_bands'_tops_eV": ["0.96", "1.06", "1.75 (unfinished)"], "proposed_paths_that_gave_no_band": 2, "moved_with_spin": false, "rise_in_the_cell's_pressure_from_start_to_top_GPa": 0.36}}, {"cell": 2, "took_the_site_of_a_host_atom": "Cu", "solution_energy_eV": {"r²SCAN": 0.02, "PBEsol": 0.1, "RPBE": 0.12}, "barrier_eV": {"r²SCAN": 0.8, "PBEsol": 0.76, "RPBE": 0.8}, "top_over_the_element_eV": {"r²SCAN": 0.82, "PBEsol": 0.86, "RPBE": 0.92}, "end_over_start_eV": {"r²SCAN": 0.1, "PBEsol": 0.1, "RPBE": -0.05}, "log10_of_the_hop's_rate_per_s": {"100 °C": {"r²SCAN": 2.0, "PBEsol": 2.7, "RPBE": 2.1, "spread": 0.7}, "400 °C": {"r²SCAN": 7.1, "PBEsol": 7.5, "RPBE": 7.1, "spread": 0.4}}, "in_r²SCAN": {"start's_distance_from_the_void_Å": 2.2, "at_the_start": {"neighbours": {"Cu": {"count": 9, "shortest_Å": 2.35, "mean_Å": 2.74}, "Ta": {"count": 5, "shortest_Å": 2.51, "mean_Å": 2.97}}, "charge_e": -0.8, "volume_Å³": 17.0, "moment_μB": 0.0, "atoms_near": "Cu 1.60 1.03 -1.39; Cu -1.44 -1.81 0.96; Ta -2.29 0.99 -0.22; Cu -0.50 -0.13 2.47; Cu 2.49 -0.46 0.25; Ta 0.72 -2.60 -0.37; Cu -0.44 0.77 -2.57; Cu -0.66 2.19 1.51; Ta -1.59 -1.35 -1.95; Cu 1.13 -1.10 -2.59; Cu 1.92 2.24 0.73; Cu 1.93 0.54 2.48; Ta -0.15 3.05 -1.11; Ta 1.45 -2.17 2.33"}, "host_atoms_displaced_over_1_Å_at_the_start": {"Cu": 2}, "rise_in_the_cell's_pressure_on_insertion_GPa": 1.69, "estimated_change_at_a_relaxed_volume_eV": {"solution_energy": -0.07, "barrier": 0.0}, "at_the_top": {"neighbours": {"Cu": {"count": 7, "shortest_Å": 2.39, "mean_Å": 2.56}, "Ta": {"count": 5, "shortest_Å": 2.71, "mean_Å": 3.03}}, "charge_e": -0.77, "volume_Å³": 17.4, "moment_μB": 0.0, "atoms_near": "Cu -1.62 -1.73 -0.34; Cu -0.69 1.31 1.94; Cu 0.73 0.59 -2.28; Cu 1.98 0.73 1.40; Cu 2.40 -0.30 -0.88; Ta 1.32 -2.07 1.14; Cu -0.85 2.60 -0.01; Cu 1.56 2.21 -0.63; Ta -2.24 0.93 -1.45; Ta 0.57 -2.38 -1.63; Ta -3.05 0.08 1.06; Ta 0.66 -0.20 3.38"}, "moving_most_across_the_top": "Cu, 2.5 Å from the guest", "at_the_end": {"neighbours": {"Cu": {"count": 5, "shortest_Å": 2.35, "mean_Å": 2.6}, "Ta": {"count": 7, "shortest_Å": 2.5, "mean_Å": 2.87}}, "charge_e": -1.09, "volume_Å³": 17.4, "moment_μB": 0.0}, "jump_Å": 2.59, "neighbours_left_behind": 8, "other_atoms_that_moved_over_1_Å": ["Cu 2.3", "Cu 1.5"], "band": [[0.0, 0.0], [0.3, 0.16], [0.5, 0.44], [0.8, 0.64], [1.2, 0.78], [1.5, 0.71], [1.9, 0.58], [2.2, 0.5], [2.5, 0.23], [2.6, 0.17]], "other_bands'_tops_eV": ["0.78", "1.10 (unfinished)", "1.28 (unfinished)", "1.35 (unfinished)", "1.38 (unfinished)"], "moved_with_spin": false, "rise_in_the_cell's_pressure_from_start_to_top_GPa": 0.05}}, {"cell": 2, "took_the_site_of_a_host_atom": "Cu", "solution_energy_eV": {"r²SCAN": -0.48, "PBEsol": -0.37, "RPBE": -0.26}, "barrier_eV": {"r²SCAN": 2.56, "PBEsol": 2.58, "RPBE": 2.23}, "top_over_the_element_eV": {"r²SCAN": 2.08, "PBEsol": 2.21, "RPBE": 1.97}, "end_over_start_eV": {"r²SCAN": 0.01, "PBEsol": 0.01, "RPBE": -0.05}, "log10_of_the_hop's_rate_per_s": {"100 °C": {"r²SCAN": -21.7, "PBEsol": -21.9, "RPBE": -17.2, "spread": 4.7}, "400 °C": {"r²SCAN": -6.0, "PBEsol": -6.2, "RPBE": -3.5, "spread": 2.7}}, "in_r²SCAN": {"start's_distance_from_the_void_Å": 3.8, "at_the_start": {"neighbours": {"Cu": {"count": 6, "shortest_Å": 2.51, "mean_Å": 2.65}, "Ta": {"count": 7, "shortest_Å": 2.53, "mean_Å": 2.95}}, "charge_e": -0.98, "volume_Å³": 17.8, "moment_μB": 0.0, "atoms_near": "Cu -1.37 1.23 -1.70; Ta -1.57 -1.20 1.58; Ta 1.43 1.40 -1.72; Cu 1.21 -1.43 -1.85; Cu 1.49 -0.92 1.97; Cu 2.62 -0.56 -0.13; Cu -0.02 1.19 2.43; Cu 1.95 1.48 1.22; Ta -1.51 -2.17 -1.19; Ta 0.69 -2.83 0.28; Ta -0.11 2.99 0.05; Ta -2.32 1.65 1.52; Ta -3.40 0.15 -0.62"}, "host_atoms_displaced_over_1_Å_at_the_start": {"Cu": 3}, "rise_in_the_cell's_pressure_on_insertion_GPa": 1.58, "estimated_change_at_a_relaxed_volume_eV": {"solution_energy": -0.06, "barrier": -0.12}, "at_the_top": {"neighbours": {"Cu": {"count": 4, "shortest_Å": 2.31, "mean_Å": 2.79}, "Ta": {"count": 6, "shortest_Å": 2.47, "mean_Å": 2.73}}, "charge_e": -1.16, "volume_Å³": 19.0, "moment_μB": 0.0, "atoms_near": "Cu -0.05 -1.46 -1.79; Ta 1.03 2.23 0.31; Ta -1.57 0.62 1.86; Cu 0.86 0.26 2.52; Ta 2.20 0.25 -1.63; Ta -2.49 -1.06 -0.54; Ta -0.67 -2.23 1.53; Cu -0.02 2.12 -2.13; Ta -2.21 2.16 -0.36; Cu 2.86 0.45 1.27; Cu 2.26 -1.84 1.97"}, "moving_most_across_the_top": "the guest", "at_the_end": {"neighbours": {"Cu": {"count": 3, "shortest_Å": 2.48, "mean_Å": 2.63}, "Ta": {"count": 8, "shortest_Å": 2.47, "mean_Å": 2.88}}, "charge_e": -1.16, "volume_Å³": 18.7, "moment_μB": 0.0}, "jump_Å": 2.18, "neighbours_left_behind": 7, "other_atoms_that_moved_over_1_Å": ["Cu 2.8"], "band": [[0.0, 0.0], [0.1, 0.25], [0.3, 0.91], [0.9, 2.13], [1.4, 2.49], [1.9, 2.25], [2.1, 1.91], [2.3, 1.61], [2.3, 0.83], [2.3, 0.18], [2.2, 0.03]], "other_bands'_tops_eV": ["2.67", "2.71 (unfinished)", "2.71 (unfinished)", "2.89 (unfinished)", "3.19 (unfinished)"], "moved_with_spin": false, "rise_in_the_cell's_pressure_from_start_to_top_GPa": 1.14}}, {"cell": 3, "took_the_site_of_a_host_atom": "Ta", "solution_energy_eV": {"r²SCAN": -0.53, "PBEsol": -0.43, "RPBE": -0.5}, "barrier_eV": {"r²SCAN": 0.55, "PBEsol": 0.56, "RPBE": 0.44}, "top_over_the_element_eV": {"r²SCAN": 0.02, "PBEsol": 0.13, "RPBE": -0.06}, "end_over_start_eV": {"r²SCAN": 0.04, "PBEsol": 0.03, "RPBE": 0.32}, "log10_of_the_hop's_rate_per_s": {"100 °C": {"r²SCAN": 5.5, "PBEsol": 5.3, "RPBE": 7.0, "spread": 1.7}, "400 °C": {"r²SCAN": 9.0, "PBEsol": 8.9, "RPBE": 9.9, "spread": 1.0}}, "in_r²SCAN": {"start's_distance_from_the_void_Å": 1.9, "at_the_start": {"neighbours": {"Cu": {"count": 7, "shortest_Å": 2.39, "mean_Å": 2.77}, "Ta": {"count": 7, "shortest_Å": 2.46, "mean_Å": 3.01}}, "charge_e": -0.81, "volume_Å³": 17.7, "moment_μB": 0.0, "atoms_near": "Cu 0.24 -0.95 2.18; Ta 2.12 0.41 -1.19; Ta -2.22 0.62 -0.98; Cu 0.02 -2.63 0.34; Cu -0.20 2.21 -1.49; Cu -0.13 0.07 -2.76; Cu -1.34 -1.92 -1.70; Cu -2.37 -1.62 0.63; Ta 0.63 2.75 0.89; Ta 2.55 -1.50 0.81; Cu -1.88 2.28 0.99; Ta 1.29 -2.17 -2.01; Ta 2.66 1.21 1.66; Ta -2.27 0.38 2.63"}, "host_atoms_displaced_over_1_Å_at_the_start": {"Cu": 2, "Ta": 1}, "rise_in_the_cell's_pressure_on_insertion_GPa": 1.75, "estimated_change_at_a_relaxed_volume_eV": {"solution_energy": -0.07, "barrier": -0.02}, "at_the_top": {"neighbours": {"Cu": {"count": 5, "shortest_Å": 2.37, "mean_Å": 2.67}, "Ta": {"count": 6, "shortest_Å": 2.49, "mean_Å": 2.79}}, "charge_e": -1.08, "volume_Å³": 17.7, "moment_μB": 0.0, "atoms_near": "Cu 1.62 -0.99 1.42; Ta -1.48 0.64 -1.89; Ta 2.08 0.23 -1.39; Ta -1.67 0.57 1.82; Cu -1.99 -1.66 -0.14; Cu 0.97 -2.39 -0.52; Cu -1.16 2.43 0.04; Ta 1.39 2.71 0.09; Ta 0.78 1.11 2.75; Cu -0.36 -1.77 -2.49; Ta -0.67 -2.28 1.98; Cu 0.49 2.28 -2.33"}, "moving_most_across_the_top": "the guest", "at_the_end": {"neighbours": {"Cu": {"count": 4, "shortest_Å": 2.44, "mean_Å": 2.54}, "Ta": {"count": 6, "shortest_Å": 2.55, "mean_Å": 2.8}}, "charge_e": -1.1, "volume_Å³": 17.9, "moment_μB": 0.0}, "jump_Å": 2.19, "neighbours_left_behind": 7, "other_atoms_that_moved_over_1_Å": ["Ta 1.9", "Cu 1.6", "Cu 1.6", "Cu 1.5", "Cu 1.3", "Ta 1.2", "Cu 1.1", "Cu 1.1"], "band": [[0.0, 0.0], [0.4, 0.08], [0.9, 0.44], [1.2], [1.5, 0.49], [1.7, 0.39], [1.8, 0.24], [1.9, 0.04], [2.0, 0.11], [2.1, 0.18], [2.2, 0.12]], "band's_warnings": ["neb_end_point"], "other_bands'_tops_eV": ["0.66", "0.83", "1.11 (unfinished)", "1.21 (unfinished)"], "moved_with_spin": false, "rise_in_the_cell's_pressure_from_start_to_top_GPa": 0.22}}, {"cell": 3, "took_the_site_of_a_host_atom": "Cu", "solution_energy_eV": {"r²SCAN": -1.23, "PBEsol": -1.23, "RPBE": -1.24}, "barrier_eV": {"r²SCAN": 1.49, "PBEsol": 1.58, "RPBE": 1.46}, "top_over_the_element_eV": {"r²SCAN": 0.26, "PBEsol": 0.35, "RPBE": 0.23}, "end_over_start_eV": {"r²SCAN": 0.81, "PBEsol": 0.85, "RPBE": 0.9}, "log10_of_the_hop's_rate_per_s": {"100 °C": {"r²SCAN": -7.3, "PBEsol": -8.5, "RPBE": -6.9, "spread": 1.6}, "400 °C": {"r²SCAN": 2.0, "PBEsol": 1.3, "RPBE": 2.2, "spread": 0.9}}, "in_r²SCAN": {"start's_distance_from_the_void_Å": 1.1, "at_the_start": {"neighbours": {"Cu": {"count": 4, "shortest_Å": 2.6, "mean_Å": 2.65}, "Ta": {"count": 7, "shortest_Å": 2.5, "mean_Å": 2.82}}, "charge_e": -1.18, "volume_Å³": 17.8, "moment_μB": 0.0, "atoms_near": "Ta 1.50 -0.59 1.91; Ta -1.34 0.38 -2.14; Cu 1.94 1.73 0.03; Cu 1.65 0.36 -1.98; Cu 0.29 -1.81 -1.85; Ta -1.51 2.22 0.03; Ta -0.79 -2.43 0.87; Cu -2.75 -0.36 -0.06; Ta -1.58 -0.05 2.38; Ta 0.34 2.13 1.95; Cu 1.67 -2.73 -0.03; Cu 3.15 -0.89 -0.54; Ta 0.85 2.79 -1.95; Cu -2.10 -2.39 -1.64"}, "host_atoms_displaced_over_1_Å_at_the_start": {"Cu": 3}, "rise_in_the_cell's_pressure_on_insertion_GPa": 1.49, "estimated_change_at_a_relaxed_volume_eV": {"solution_energy": -0.05, "barrier": -0.05}, "at_the_top": {"neighbours": {"Cu": {"count": 7, "shortest_Å": 2.43, "mean_Å": 2.57}, "Ta": {"count": 4, "shortest_Å": 2.51, "mean_Å": 2.83}}, "charge_e": -0.8, "volume_Å³": 17.1, "moment_μB": 0.0, "atoms_near": "Cu 1.44 -1.54 1.19; Cu 0.27 -0.14 -2.43; Cu 0.65 2.23 0.81; Ta -1.20 -1.02 1.95; Ta -1.57 1.84 -0.95; Cu 1.44 1.64 -1.45; Cu -0.78 -2.51 -0.28; Cu -2.44 -0.84 -0.69; Cu 2.63 0.55 0.55; Ta 2.41 -1.43 -1.31; Ta 0.97 0.69 2.89; Cu -0.02 -2.46 -2.47; Cu -3.18 1.17 1.00"}, "moving_most_across_the_top": "Cu, 2.4 Å from the guest", "at_the_end": {"neighbours": {"Cu": {"count": 8, "shortest_Å": 2.52, "mean_Å": 2.64}, "Ta": {"count": 4, "shortest_Å": 2.63, "mean_Å": 2.81}}, "charge_e": -0.78, "volume_Å³": 16.9, "moment_μB": 0.0}, "jump_Å": 2.57, "neighbours_left_behind": 6, "other_atoms_that_moved_over_1_Å": ["Cu 2.5", "Cu 2.5", "Cu 2.2", "Cu 2.0"], "band": [[0.0, 0.0], [0.0, 0.21], [0.1, 0.29], [0.1, 0.4], [0.2, 0.42], [0.4, 0.63], [0.9, 1.03], [1.4, 1.34], [1.9, 1.56], [2.3, 1.27], [2.6, 0.88]], "other_bands'_tops_eV": ["2.01", "2.27", "2.17 (unfinished)", "2.19 (unfinished)", "2.21 (unfinished)"], "moved_with_spin": false, "rise_in_the_cell's_pressure_from_start_to_top_GPa": 0.54}}], "run_times": ["a search for paths on the learned potential PET-MAD-S 1.6 (101 atoms): 4,297 s on 16 vCPUs (AMD EPYC).", "r²SCAN relaxations and elastic bands in our DFT code, for a guest in a void, 12 runs (101 atoms): 56 to 157 s each on one H200.", "searches for saddles and their ends with a learned potential, and not DFT, 6 runs (101 atoms): 64 to 196 s each on one shared H100.", "searches for lower electronic states, and single points in r²SCAN, PBEsol and RPBE, in our DFT code, 8 runs (100 to 101 atoms): 49 to 157 s each on one H200.", "r²SCAN relaxation of an element's crystal in our DFT code (1 atoms): 9 s on 8 vCPUs (AMD EPYC).", "PBEsol relaxation of an element's crystal in our DFT code (1 atoms): 7 s on 8 vCPUs (AMD EPYC).", "RPBE relaxation of an element's crystal in our DFT code (1 atoms): 9 s on 8 vCPUs (AMD EPYC).", "searches for lower electronic states, and single points in r²SCAN, PBEsol and RPBE, in our DFT code (100 atoms): 58 s on one H100."]}